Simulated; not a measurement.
{"property": "capture of carriers at a defect's level", "host": "Hf₀.₅Zr₀.₅O₂ in hafnia's polar orthorhombic form, with Hf and Zr in alternate (001) planes", "formula": "HfZrO4", "space_group": "Pc", "defect": "La on a site of Hf", "symbol": "La_Hf", "level": "(+1/0)", "series": ["Capture at the levels of La_Hf in Hf₀.₅Zr₀.₅O₂ in hafnia's polar orthorhombic form, with Hf and Zr in alternate (001) planes", "Capture at the (+1/0) level of La_Hf in Hf₀.₅Zr₀.₅O₂ in hafnia's polar orthorhombic form, with Hf and Zr in alternate (001) planes, alone and with a neighbouring defect", "Capture at the (+1/0) level of defects on a site of Hf in Hf₀.₅Zr₀.₅O₂ in hafnia's polar orthorhombic form, with Hf and Zr in alternate (001) planes", "Capture at the (+1/0) level of La on a cation's site, in several hosts"], "method": "Every value is calculated by DFT, and not measured, in our plane-wave PAW DFT code. Each is under its method's name: the screened hybrid HSE06; DD-r²SCAN, which is r²SCAN with a share of 1/ε∞ = 0.205 of unscreened exact exchange; the middle-range hybrid HISS; or plain r²SCAN, whose gap is too narrow. The cell has 144 sites, on r²SCAN's lattice, with one mean-value k-point and smooth cutoffs centred on 510 eV (HSE06 and HISS) and 540 eV (DD-r²SCAN and r²SCAN). Each charge's start came from a search of many sites, shapes and spins in r²SCAN and HSE06, on an earlier build. HSE06 relaxed those starts. To find two states that a downhill path joins, one charge's structure is then given the other charge and relaxed. Each method relaxed both states at those spins, and followed each along the line through the minima, with closed shells kept unpolarised. Lower electronic states were searched for at both minima's structures, and not at the other points. The points take a looser SCF tolerance than the default, which moved a test's energy by under 0.2 meV. Where the carrier leaves its orbital on the defect, the difference of the two curves is extended as a straight line. Levels have Kumagai and Oba's correction (Phys. Rev. B 89, 195205), and count from that method's own band edges. The ions beyond the cell are added, as a second vibration that a point charge displaces, to the relaxation energies, Huang–Rhys factors, light, barriers and cross-sections. Cross-sections follow Alkauskas, Yan and Van de Walle (Phys. Rev. B 90, 075202), on each method's anharmonic curves. All take HSE06's electron–phonon coupling with the bands within 26 meV of the edge, uncorrected for the cell's charge, and a point charge's Sommerfeld factor at HSE06's harmonic mean mass. That analysis is by our own code. There is no spin–orbit coupling, dispersion term, vibrational entropy or narrowing of the gap by vibrations.", "lab_check": {"result": "This kind missed most of the marks that were set before it was compared with measurements. Only its levels passed. The figures are HSE06's, mostly for Si, Ge and GaN, and no gate oxide or silicon nitride was checked.", "levels": "Passed in HSE06 and DD-r²SCAN, and missed in the other two. 55 of 57 were found, and missed by 0.13 eV on average (10% of the gap), and by up to 0.67. DD-r²SCAN's missed by 0.13, HISS's by 0.18 and r²SCAN's by 0.28. Differences within a host missed by 0.14 eV, which is 90% of their mean size, though those over 0.2 eV had the right sign in 93% of pairs. The only three in oxides (Ga₂O₃ and ZnO) were all about 0.4 eV too shallow (34 to 71% of their depth). HSE06's gaps of GaN and AlN are 8% too narrow, and the other hybrids' 5 to 16% too wide. Oxides' gaps may be further off.", "relaxation_energies": "Missed. 20 were too large by 0.17 eV on average (53% of the measured mean), as an offset and not a factor, and the other hybrids' were larger still. In GaN about 0.07 eV of that comes from how the measured ones are defined. Changes within a host were good to 28%, and those over 0.1 eV had the right sign in 96% of pairs. Ten phonon energies were 37% too low, largely as they leave out the ions beyond the cell.", "light": "Missed. All 16 energies were too low, by 0.45 eV on average (17%; DD-r²SCAN's missed by 12% and HISS's by 11%) and by up to 1.3 in ZnO, though changes over 0.2 eV within a host all had the right sign. Ten widths in GaN were within 11% on average, but their order was unreliable.", "cross_sections": "Missed badly. 30 of 44 got a value. The 16 that release under three times their relaxation energy were off by a median factor of 10, and by up to 10⁵. The other 14 were off by a median factor of about 6,000, and by up to 10¹⁰ or more, nearly all too low, as were all 7 at attractive centres.", "barriers": "Missed. The cross-sections' own had a value for only 11, which missed by 0.02 eV on average, or as much as their size. Of the 16 classical barriers on the curves, 8 were under 0.1 eV, and the rest were 0.12 to 2.3 eV. So a high barrier or a small cross-section here doesn't show that the real capture is slow."}, "known_error": "A random sample, of 69 levels of 25 defects, was repeated in HSE06 in a cell about twice as large, at one k-point. In gaps over 2 eV the levels moved by 0.3% of the gap on average, the relaxation energies by 1.5% of their mean and the barriers by 5% of theirs. In narrower gaps those were 1.3%, 7% and 27%, the last mostly in a few cases. Cross-sections typically moved under twofold, but at worst by over 10⁵ (in Ge). By the later, fuller set of those repeats, about one in nine distances between the minima, and one in seven Huang–Rhys factors, moved by 10% or more. Searching 26 crossings in all coordinates changed their barriers by about 20% of their mean, and lowered 5 by over 0.1 eV. In a small cell, VASP's HSE06 repeated 172 sums of the two relaxation energies to 0.3% of their mean in the wider gaps, and to 0.5% in the narrower. In one more it ended in another electronic state, and was 55% higher. A barrier that rests on an extended curve is rough. Searching 61 defects again, with three times the random moves, found a lower state at 7 of their 183 stable charges (4%).", "definitions": "Q is the mass-weighted distance along the straight line from the higher charge's minimum (x = 0) to the lower's (x = 1). A charge's relaxation energy is its energy at the other's structure above its own minimum. Its phonon energy is from the cell's curvature along Q about that minimum, and its Huang–Rhys factor counts the phonons in its relaxation. A barrier on the curves is the least classical energy at which the two states meet, with the carrier at its band's edge. Tunnelling or a crossing off the line can make a real activation energy far lower, and a repulsive centre's field adds to it. Marcus's is (released − λ)²/4λ, for the mean relaxation energy λ, where the two are within twofold. A capture is inverted if it releases more than the final charge's relaxation energy. Light's energies are vertical ones, between the level and that band's edge. They're given where they lie in the gap and both charges keep the carrier on the defect, and don't show that it glows. A width is at half height, for a Gaussian. It takes one vibration along the line for all those in the cell, and so is narrower than they would give wherever soft and stiff ones both take part. A cross-section is for direct capture by many phonons alone, into one final structure, and is the coefficient over √(3kT/m), with the density-of-states mass. It leaves out capture through excited or hydrogen-like states, other vibrations, Auger capture and light, so a real one can be far larger. The carrier is taken to be in its band, though many oxides trap holes by themselves. A host's atom between the sites, with an empty site beside it, has sometimes just swung aside by about 1 Å, with its bonds whole. A small v is a vacancy.", "notes_with_values_in_HSE06_unless_they_name_another_method": ["In this host HSE06 traps a hole with no defect, about 0.35 eV from its band's edge. So a defect binds one only by as much as its level is deeper than that.", "Some of these results are doubtful; see the notes after them."], "band_gap_eV": {"HSE06": 5.62, "DD-r²SCAN": 6.33, "HISS": 6.49, "r²SCAN": 4.47}, "level_above_valence_band_eV": {"HSE06": 0.63, "DD-r²SCAN": 1.0, "HISS": 1.07, "r²SCAN": 0.05}, "distance_between_the_minima_u½Å": {"HSE06": 3.22, "DD-r²SCAN": 3.33, "HISS": 3.45, "r²SCAN": 2.85}, "longest_move_of_an_atom_Å": {"HSE06": 0.24, "DD-r²SCAN": 0.21, "HISS": 0.18, "r²SCAN": 0.2}, "part_of_each_relaxation_energy_from_ions_beyond_the_cell_eV": 0.29, "states": [{"charge": 1, "net_spin_μB": 2, "structure_in_HSE06": "One La lies on a 7-fold site of Hf, with 8 O at 2.29 to 3.04 Å.", "relaxation_is_a_rough_one_from_an_extended_curve_in": "HSE06, DD-r²SCAN, HISS and r²SCAN", "relaxation_energy_eV": {"HSE06": 1.07, "DD-r²SCAN": 1.16, "HISS": 1.33, "r²SCAN": 0.7}, "phonon_energy_meV": {"HSE06": 27, "DD-r²SCAN": 27, "HISS": 28, "r²SCAN": 23}, "Huang_Rhys_factor": {"HSE06": 32.0, "DD-r²SCAN": 36.0, "HISS": 41.0, "r²SCAN": 21.0}}, {"charge": 0, "net_spin_μB": 1, "structure_in_HSE06": "One La lies on a 7-fold site of Hf, with 8 O at 2.30 to 2.97 Å.", "relaxation_energy_eV": {"HSE06": 1.42, "DD-r²SCAN": 1.41, "HISS": 1.47, "r²SCAN": 0.88}, "phonon_energy_meV": {"HSE06": 30, "DD-r²SCAN": 29, "HISS": 30, "r²SCAN": 29}, "Huang_Rhys_factor": {"HSE06": 41.0, "DD-r²SCAN": 42.0, "HISS": 44.0, "r²SCAN": 24.0}}], "electron_capture": {"reaction": "La_Hf(+1) + e⁻ → La_Hf(0)", "centre": "attractive", "energy_released_eV": {"HSE06": 4.99, "DD-r²SCAN": 5.33, "HISS": 5.43, "r²SCAN": 4.42}, "barrier_rests_on_an_extended_curve_in": "HSE06, DD-r²SCAN, HISS and r²SCAN", "barrier_on_the_curves_eV": {"DD-r²SCAN": "over 2.5", "HISS": "over 2.5", "r²SCAN": "over 2.5"}, "Marcus's_barrier_eV": {"HSE06": "over 2.5", "DD-r²SCAN": "over 2.5", "HISS": "over 2.5", "r²SCAN": "over 2.5"}, "emitted_light_eV": {"HSE06": 3.58, "DD-r²SCAN": 3.92, "HISS": 3.96, "r²SCAN": 3.54}, "its_width_at_0_K_eV": {"HSE06": 0.58, "DD-r²SCAN": 0.57, "HISS": 0.57, "r²SCAN": 0.41}, "doubts_on_the_cross_section": "In HSE06 the capture releases over three times its relaxation energy, where one vibration gives far too little, and other routes usually take over. An attractive centre often captures much faster through its hydrogen-like states.", "direct_multiphonon_cross_section_at_300_K_cm²": {"HSE06": "under 1e-24", "DD-r²SCAN": "under 1e-24", "HISS": "under 1e-24", "r²SCAN": "under 1e-24"}, "in_HSE06": {"coupling_eV_per_u½Å": 0.0088, "coupling_taken_at": "La_Hf(+1)", "Sommerfeld_factor_at_300_K": 9.2}}, "hole_capture": {"reaction": "La_Hf(0) + h⁺ → La_Hf(+1)", "centre": "neutral", "energy_released_eV": {"HSE06": 0.63, "DD-r²SCAN": 1.0, "HISS": 1.07, "r²SCAN": 0.05}, "barrier_rests_on_an_extended_curve_in": "HSE06, DD-r²SCAN, HISS and r²SCAN", "barrier_on_the_curves_eV": {"HSE06": 0.06, "DD-r²SCAN": 0.01, "HISS": 0.01}, "Marcus's_barrier_eV": {"HSE06": 0.08, "DD-r²SCAN": 0.02, "HISS": 0.02, "r²SCAN": 0.18}, "absorbed_light_that_frees_the_carrier_eV": {"HSE06": 2.04, "DD-r²SCAN": 2.41, "HISS": 2.54, "r²SCAN": 0.93}, "doubts_on_the_cross_section": "A value over 1.7e-14 cm² passes what s-wave scattering allows at 300 K, so it only shows that the capture is very fast.", "direct_multiphonon_cross_section_at_300_K_cm²": {"HSE06": 6.2e-15, "DD-r²SCAN": 3.8e-14, "HISS": 2.8e-14, "r²SCAN": 5.2e-17}, "its_range_among_the_hybrids_in_decades": 0.8, "in_HSE06": {"coupling_eV_per_u½Å": 0.037, "coupling_taken_at": "La_Hf(+1)", "Sommerfeld_factor_at_300_K": 1.0, "coefficient_at_300_K_cm³_per_s": 4.6e-08, "cross_section_cm²": {"150 K": 5.4e-15, "450 K": 6.7e-15}, "its_activation_energy_near_300_K_eV": 0.01}}, "agreement_between_methods": {"the_level_lies": {"in the gap's lower half": "HSE06, DD-r²SCAN, HISS and r²SCAN"}, "the_lower_barrier_on_the_curves_is": {"the hole's": "HSE06, DD-r²SCAN, HISS and r²SCAN"}, "the_electron's_capture_is": {"inverted": "HSE06, DD-r²SCAN, HISS and r²SCAN"}, "the_hole's_capture_is": {"not inverted": "HSE06, DD-r²SCAN, HISS and r²SCAN"}, "range_of_λ_among_the_hybrids_as_percent_of_its_mean": 12}, "atoms_in_HSE06": {"orbital_that_takes_the_carrier": "By Löwdin's projections at x = 0.5 and one k-point, which can make like atoms differ, it has 49% on O9 (mostly p), 27% on O7 (mostly p) and 5% on O12 (mostly p), and 12% on the half of the atoms that is furthest from the defect.", "bonds_and_near_distances_that_change_most_Å_from_+1_to_0": ["O7–O9 2.31 → 2.66", "Zr1–O9 2.274 → 2.134", "O7–La1 2.488 → 2.353", "O9–Hf2 2.138 → 2.040", "O8–La1 3.356 → 3.447", "Hf2–O11 2.146 → 2.230", "O10–Hf1 2.145 → 2.227"], "columns": "atom | place at x = 0, in Å from the defect's middle | move to x = 1, in Å | moments at x = 0 and 1, in μB | Bader charges likewise", "nearest_atoms": ["La1 | 0.00 0.00 0.00 | -0.04 0.01 0.02 | 0.07 0.05 | 2.20 2.20", "O1 | -1.42 -1.21 1.33 | -0.02 -0.02 0.03 | 0.01 0.00 | -1.36 -1.37", "O2 | -0.84 2.02 -0.77 | -0.02 0.01 -0.02 | 0.50 0.49 | -1.04 -1.04", "O3 | 0.67 0.96 2.04 | -0.01 -0.01 0.04 | 0.00 0.00 | -1.35 -1.34", "O4 | 1.24 -1.54 -1.35 | -0.03 -0.02 0.01 | 0.00 0.00 | -1.38 -1.38", "O5 | 1.36 -1.49 1.32 | -0.01 0.00 0.01 | 0.02 0.01 | -1.36 -1.37", "O6 | -1.62 -1.19 -1.35 | -0.02 -0.01 0.00 | 0.00 0.00 | -1.38 -1.38", "O7 | 2.14 0.99 -0.80 | -0.23 0.02 -0.05 | 0.33 0.00 | -1.17 -1.36", "O8 | 0.60 0.87 -3.19 | -0.02 0.02 -0.07 | 0.01 0.00 | -1.36 -1.36", "Hf1 | 2.70 2.73 0.04 | 0.03 -0.12 -0.06 | -0.01 0.00 | 2.76 2.76", "O9 | 4.38 1.53 -0.74 | 0.12 0.08 0.01 | 0.57 0.00 | -1.01 -1.38", "Hf2 | 5.37 -0.21 0.01 | -0.03 0.11 -0.02 | 0.00 0.00 | 2.78 2.78", "O10 | 3.96 3.98 1.25 | 0.00 -0.01 0.00 | 0.00 0.00 | -1.39 -1.39", "Zr1 | 5.01 2.61 -2.63 | 0.00 -0.04 0.07 | 0.00 0.00 | 2.74 2.74", "O11 | 6.59 -1.48 1.24 | 0.00 0.02 -0.01 | 0.00 0.00 | -1.38 -1.38", "O12 | 7.00 0.91 -0.76 | 0.08 -0.02 0.00 | 0.04 0.00 | -1.37 -1.38"]}, "curves_in_HSE06": {"columns": "x | Q in u½Å | the cell's energy in eV above its own minimum, of La_Hf(+1) | of La_Hf(0). Brackets mark a point that the curve leaves out, as one charge's electrons are changing their state there or before it, and a dash one that wasn't obtained.", "points": ["-1.52 | -4.90 | 2.629 | –", "-1.15 | -3.71 | 1.423 | –", "-0.78 | -2.51 | 0.619 | –", "-0.40 | -1.29 | 0.156 | (1.384)", "0.00 | 0.00 | 0.000 | 1.130", "0.25 | 0.81 | 0.055 | 0.632", "0.50 | 1.61 | 0.212 | 0.279", "0.75 | 2.42 | 0.449 | 0.069", "1.00 | 3.22 | (0.694) | 0.000", "1.35 | 4.37 | (0.820) | 0.138", "1.74 | 5.61 | – | 0.599", "2.13 | 6.88 | – | 1.401", "2.55 | 8.21 | – | 2.603"]}, "host_crystal": {"primitive_cell_Å": ["0.0000 5.0511 0.0000", "-0.0077 0.0000 5.0781", "5.2654 0.0000 -0.0080"], "supercell_matrix": [[-2, 1, -1], [1, -2, -1], [-1, -2, 1]], "nearest_image_Å": 12.5, "means_over_directions_in_r²SCAN": {"optical_permittivity": 4.88, "static_permittivity": 23.6, "mean_longitudinal_optical_phonon_meV": 83}, "masses_of_one_band_and_valley_in_HSE06": {"electron": {"density_of_states": 1.8, "harmonic_mean": 1.8}, "hole": {"density_of_states": 2.5, "harmonic_mean": 1.7}}}, "notes_on_the_results": {"notes_with_values_in_HSE06_unless_they_name_another_method": ["The search for starts, in HSE06 or r²SCAN, met a state well under its own lowest La_Hf(+1), at this charge or another, in which the host had rearranged further or another defect had formed. That state wasn't taken as a start.", "The search for starts, in HSE06 or r²SCAN, met a state well under its own lowest La_Hf(0), at this charge or another, in which the host had rearranged further or another defect had formed. That state wasn't taken as a start.", "With no defect, this host traps two holes in HSE06 as an O–O bond, and this level is little deeper than that, if at all. "]}, "run_times": ["HSE06 relaxation and search for lower electronic states in our DFT code, 3 runs (144 atoms): 32 to 39 s each on one H100.", "HSE06 in our DFT code: both charges' relaxations, the points of both curves, and the searches for lower electronic states (144 atoms): 253 s on one H100.", "HSE06 relaxation of the perfect supercell, and band edges in the primitive cell, in our DFT code (144 atoms): 24 s on one H200.", "HSE06 electron–phonon couplings with the band edges in our DFT code (144 atoms): 101 s on one H100.", "DD-r²SCAN in our DFT code: both charges' relaxations, the points of both curves, and the searches for lower electronic states (144 atoms): 298 s on one H100.", "DD-r²SCAN relaxation of the perfect supercell, and band edges in the primitive cell, in our DFT code (144 atoms): 24 s on one H200.", "HISS in our DFT code: both charges' relaxations, the points of both curves, and the searches for lower electronic states (144 atoms): 394 s on one H100.", "HISS relaxation of the perfect supercell, and band edges in the primitive cell, in our DFT code (144 atoms): 34 s on one H200.", "r²SCAN in our DFT code: both charges' relaxations, the points of both curves, and the searches for lower electronic states (144 atoms): 1,467 s on 32 vCPUs (AMD EPYC 9755).", "r²SCAN relaxation of the perfect supercell, and band edges in the primitive cell, in our DFT code (144 atoms): 17 s on 32 vCPUs (AMD EPYC)."]}